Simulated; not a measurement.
{"formula": "Cs3K2TlF6", "space_group": "C2/m", "property": "electric field gradients and quadrupole couplings", "method": {"name": "r²SCAN", "program": "dft", "known_error": "In our tests on 74 crystals, 83 quadrupole couplings of various elements lay typically 10% from the measured ones, and within 25% four times in five, though small ones can be far off."}, "notes": ["The gradients are for atoms at rest. Vzz is the tensor's principal value of largest size. A coupling is the size of eQVzz/h, for the isotope's tabulated quadrupole moment Q (Stone, IAEA, INDC(NDS)-0833, 2021). A site's number counts its element's sites in the structure's order.", "Spin–orbit coupling is left out, which can move the gradients at and beside Tl. In our tests it moved some heavy elements' by next to nothing, and Bi's in Bi₂Se₃ by over half.", "We haven't compared a gradient at Tl with measurement, so the known error doesn't cover it.", "The remaining notes are on the crystal's structure and ground state.", "Without spin–orbit coupling, the gap in r²SCAN of a halide of Tl or Pb is typically about 10% too narrow.", "With spin–orbit coupling a gap in r²SCAN is usually too narrow, so it needn't be nearer the real one than the gap without."], "caution": "Some of these results are doubtful; see the notes after them.", "values": {"sites": {"Cs1": {"Vzz_1e21_V_per_m2": -7.85, "asymmetry": 0.27, "isotope": "133Cs", "quadrupole_coupling_size_MHz": 0.651, "highest_NQR_line_MHz": 0.139}, "Cs2": {"Vzz_1e21_V_per_m2": -6.99, "asymmetry": 0.12, "isotope": "133Cs", "quadrupole_coupling_size_MHz": 0.58, "highest_NQR_line_MHz": 0.124}, "K": {"Vzz_1e21_V_per_m2": 1.45, "asymmetry": 0.03, "Vzz_axis": "at 63° to its shortest bond (to F)", "isotope": "39K", "quadrupole_coupling_size_MHz": 2.11, "highest_NQR_line_MHz": 1.06}, "Tl": {"Vzz_1e21_V_per_m2": 5.3, "asymmetry": 0.18}, "F1": {"Vzz_1e21_V_per_m2": 0.78, "asymmetry": 0.2}, "F2": {"Vzz_1e21_V_per_m2": -0.098, "asymmetry": 0.81}, "F3": {"Vzz_1e21_V_per_m2": -0.69, "asymmetry": 0.13}}}, "structure": {"cell": {"a": 17.597, "b": 4.029, "c": 8.091, "beta": 103.49}, "sites": [["Cs", "2a", 0, 0, 0], ["Cs", "4i", 0.3345, 0, 0.6666], ["K", "4i", 0.3319, 0, 0.1639], ["Tl", "2c", 0, 0, 0.5], ["F", "4i", 0.1639, 0, 0.6044], ["F", "4i", 0.1736, 0, 0.0678], ["F", "4i", 0.4907, 0, 0.2576]], "relaxed_in": "r²SCAN", "starting_structure": "a calculated one from the Alexandria database"}, "ground_state": {"method": "r²SCAN", "program": "dft", "energy_above_hull_meV_per_atom": 32, "magnetic_order": "none"}, "notes_on_the_results": {"notes": ["Where the asymmetry is near 1, Vzz's sign and axis say little."]}, "run_times": {"this_property": ["r²SCAN single point with electric field gradients (12 atoms, 135 k-points): 38 s on 4 vCPUs (Intel Xeon)."]}}